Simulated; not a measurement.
{"formula": "C30H24Cl2N8O2", "space_group": "P-1", "property": "refractive index and optical absorption", "method": {"name": "r²SCAN+rVV10 by independent particles, moved to HSE06's gap, without excitons, local fields, phonons or spin–orbit coupling", "program": "dft", "known_error": "In our tests on three crystals of molecules or rare-gas atoms the refractive index was 6 to 9% too high, partly because their relaxed cells are denser than the measured ones."}, "notes": ["Local fields, which are strong in a molecule or a molecular ion, would lower the index most along its bonds, and can halve the birefringence, though they hardly changed a carbonate's.", "The onsets rest on HSE06's gap, which is too narrow in such crystals, and leave out excitons, which lower a real edge and so take back much of that error, or reverse it. In our two tests, that gap lay 0.3 and 0.4 eV above the measured edge of absorption.", "Coordinates of k are in the reciprocal axes of the conventional cell.", "The remaining notes are on the crystal's structure and ground state.", "In a crystal of molecules, the gap in r²SCAN+rVV10 was typically 35 to 45% narrower than by G₀W₀ in our tests."], "values": {"refractive_index_at_long_wavelengths": 1.81, "electronic_permittivity": 3.27, "refractive_index_at_589_nm": 1.87, "refractive_index_at_589_nm_by_polarisation": {"at 38° from c": 1.59, "at 35° from b": 1.93, "at 36° from a": 2.07}, "birefringence_at_long_wavelengths": 0.396, "birefringence_at_589_nm": 0.477, "abbe_number": 16, "onset_of_direct_absorption_at_1_per_μm_eV": 3.65, "onset_above_band_gap_eV": 0.03, "onset_of_direct_absorption_at_10_per_μm_eV": 3.7, "direct_absorption_at_589_nm_per_μm": 0, "efficiency_of_an_ideal_solar_cell_0.5_μm_thick_by_direct_absorption_percent": 0.7}, "structure": {"cell": {"a": 5.81, "b": 7.243, "c": 16.604, "alpha": 86.05, "beta": 89.55, "gamma": 73.82}, "sites": [["C", "2i", 0.033, 0.0918, 0.155], ["C", "2i", 0.0375, 0.5956, 0.7805], ["C", "2i", 0.081, 0.0772, 0.6717], ["C", "2i", 0.093, 0.7913, 0.0946], ["C", "2i", 0.0815, 0.8395, 0.5999], ["C", "2i", 0.1183, 0.2189, 0.2049], ["C", "2i", 0.1433, 0.0362, 0.4067], ["C", "2i", 0.1412, 0.1544, 0.9352], ["C", "2i", 0.1829, 0.9096, 0.1396], ["C", "2i", 0.2011, 0.8503, 0.8755], ["C", "2i", 0.2866, 0.9734, 0.9198], ["C", "2i", 0.3176, 0.466, 0.4548], ["C", "2i", 0.3453, 0.7206, 0.3475], ["C", "2i", 0.3872, 0.3633, 0.5286], ["C", "2i", 0.4296, 0.6037, 0.4256], ["H", "2i", 0.1298, 0.1713, 0.712], ["H", "2i", 0.1529, 0.7043, 0.573], ["H", "2i", 0.2054, 0.2531, 0.969], ["H", "2i", 0.1767, 0.4389, 0.419], ["H", "2i", 0.303, 0.0409, 0.438], ["H", "2i", 0.288, 0.6342, 0.3047], ["H", "2i", 0.3176, 0.7102, 0.8632], ["H", "2i", 0.2978, 0.2573, 0.5514], ["H", "2i", 0.3653, 0.8624, 0.1627], ["H", "2i", 0.4701, 0.9277, 0.942], ["H", "2i", 0.4871, 0.7741, 0.3198], ["H", "2i", 0.4536, 0.7898, 0.6888], ["O", "2i", 0.3859, 0.2897, 0.2826], ["N", "2i", 0.1406, 0.8862, 0.3608], ["N", "2i", 0.1641, 0.4474, 0.7666], ["N", "2i", 0.2203, 0.9116, 0.6488], ["N", "2i", 0.329, 0.1599, 0.2388], ["Cl", "2i", 0.2808, 0.5679, 0.0735]], "relaxed_in": "r²SCAN+rVV10", "starting_structure": "a measured one from the Crystallography Open Database"}, "ground_state": {"method": "r²SCAN+rVV10", "program": "dft", "energy_above_hull_meV_per_atom": 328, "magnetic_order": "none"}, "notes_on_the_results": {"notes": ["Every transition is moved up by 0.81 eV, which makes the least direct gap 3.65 eV, as in HSE06. The band gap in HSE06 is 3.62 eV, and without phonons nothing is absorbed between the two.", "The transition across r²SCAN+rVV10's least direct gap, at the zone-boundary point k = (0.5, 0, −0.5), is weak: its Kane energy 2|p|²/m is 0.39 eV, as a mean over polarisations. That is summed over the 2 transitions within about 0.03 eV of the lowest. The first transition at that point whose mean Kane energy is 1 eV or more lies 1.61 eV higher. But absorption is strong just above that gap, so the transition across the least direct gap doesn't describe the edge.", "Some polarisation reaches 1 per μm at 3.65 eV, and at 3.87 eV all of them do, a spread of 0.21 eV. The first polarisation lies at 47° from c and the last at 38° from c, 84° apart.", "Up to 11 eV, the mean ε₂, smoothed by 0.1 eV, has peaks of 3.3 at 3.9 eV, 4.6 at 5.9 eV, 2.1 at 7.0 eV and 1.9 at 9.2 eV."]}, "run_times": {"this_property": ["HSE06 single point with band energies (66 atoms, 16 k-points, bands at 5 k-points): 66 s on 32 vCPUs (Intel Xeon).", "r²SCAN+rVV10 single point with independent-particle optics (66 atoms, 30 k-points, 266 bands, k·p interpolation between the k-points): 36 s on 16 vCPUs (AMD EPYC).", "r²SCAN+rVV10 single point with independent-particle optics (66 atoms, 30 k-points, 1 k-point for the optics, 93 empty bands): 41 s on 16 vCPUs (Intel Xeon).", "Together these used 56 vCPU-minutes."]}}